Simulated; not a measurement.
{"formula": "Mg3CdO4", "space_group": "Cmmm", "property": "orbital make-up of the electronic states", "method": {"name": "r²SCAN, with Löwdin's projections of the states", "program": "our DFT code", "known_error": "In our tests on 61 crystals, our DFT code and VASP agreed within 0.05 eV on a centre and 1 point on a share nine times in ten, but another choice of orbitals often changes a share by 10 to 60% of itself, and typically moves a centre by 0.1 eV, or by 0.3 for an early metal's d and 0.7 for a metal's p."}, "notes": ["Our DFT code projects the states on free atoms' orbitals, made orthogonal by Löwdin's method, and our own script averages over energy, so counts and shares are approximate.", "A shell's centre is the mean energy of the middle 80% of its filled states, over all its element's atoms, and its marks are the means around their 10% and 90% points. Its count includes its share of the bonds, so a formally empty shell has one too.", "What a shell has below the lowest energy that is counted, as in the 2s bands of N, O and F, is left out, so its count can be short.", "In our tests against measurement (in arXiv:1505.05245 and arXiv:2007.11150), r²SCAN put the d states of Zn and Cd 1.6 to 3.2 eV too high.", "Energies are from the valence-band top, and states are counted down to −12 eV, or −17 for Cd 4d. A shell may have gaps between its marks, so its centre is a mean and needn't be a level. Weight in a distant band can pull a mark far out, and the centre too.", "The shares of the highest filled and the lowest empty state are means over any states that are degenerate with them. Those within 0.3 eV can differ, since a flatter band nearby can outweigh that state.", "The remaining notes are on the crystal's structure and ground state.", "The gap in r²SCAN is typically 20 to 30% too narrow, by our tests."], "caution": "Some of these results are doubtful; see the notes after them.", "values": {"filled_shells": {"Cd 4d": {"electrons_per_atom": 9.9, "centre_eV": -6.64, "lower_mark_eV": -7.1, "upper_mark_eV": -4.2}, "O 2p": {"electrons_per_atom": 5.5, "centre_eV": -2.24, "lower_mark_eV": -4.5, "upper_mark_eV": -0.6}}, "shares_within_0.3_eV_of_the_valence_band_top_percent": {"O 2p": 88, "Cd 4d": 10, "the rest": 2}, "shares_within_0.3_eV_of_the_conduction_band_bottom_percent": {"O 2p": 10, "the rest": 90}, "shares_of_the_highest_filled_state_percent": {"O 2p": 86, "Cd 4d": 12, "the rest": 2}, "shares_of_the_lowest_empty_state_percent": {"O 2p": 6, "the rest": 94}}, "structure": {"cell": {"a": 6.186, "b": 8.719, "c": 3.07}, "sites": [["Mg", "2a", 0, 0, 0], ["Mg", "4f", 0.25, 0.25, 0.5], ["Cd", "2b", 0.5, 0, 0], ["O", "4h", 0.2282, 0, 0.5], ["O", "4i", 0, 0.2402, 0]], "relaxed_in": "r²SCAN", "starting_structure": "a calculated one from the Alexandria database"}, "ground_state": {"method": "r²SCAN", "program": "our DFT code", "energy_above_hull_meV_per_atom": 77, "magnetic_order": "none"}, "notes_on_the_results": {"notes": ["The rest of the states lies in shells that aren't named, such as most elements' outer s, or in no orbital, as between the atoms. At the conduction-band bottom it is so large that the named shells are a poor description. Most metals' empty p shells aren't projected on, so their neighbours' counts and shares take in part of that weight."]}, "run_times": {"this_property": ["Our DFT code, r²SCAN single point with density of states (8 atoms, 200 k-points, 2,178-point k-mesh for the density of states): 8 s on 16 vCPUs (AMD EPYC)."]}}